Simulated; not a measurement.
{"formula": "Ir2Pd3", "space_group": "R-3m", "property": "Bader charges", "method": {"name": "r²SCAN, with Bader's analysis of the density", "program": "our DFT code", "known_error": "In our tests on over 100 crystals, our DFT code's and VASP's mean charges of an element differed by 0.01 e in the median, and by about 0.3 e at most, in perchlorates, where our DFT code's match a calculation with all the electrons."}, "notes": ["A Bader charge is not an oxidation state: in a salt it's usually smaller, and in an alloy it also counts how the atoms share the space.", "Our own script averages the atoms' charges, and gives any maximum of the density on a bond between two like atoms of a non-metal or metalloid to those atoms.", "Electrons between the atoms, as in an electride, count as an atom's unless the density has a maximum there.", "The values leave out spin–orbit coupling."], "structure": {"cell": {"a": 2.744, "c": 33.53}, "sites": [["Ir", "6c", 0, 0, 0.1984], ["Pd", "3a", 0, 0, 0], ["Pd", "6c", 0, 0, 0.4014]], "relaxed_in": "r²SCAN", "starting_structure": "a calculated one from the Alexandria database"}, "values": {"mean_charges_e": {"Ir": 0.02, "Pd": -0.01}, "mean_basin_volumes_Å3": {"Ir": 14.6, "Pd": 14.5}}, "ground_state": {"method": "r²SCAN", "program": "our DFT code", "energy_above_hull_meV_per_atom": 31, "magnetic_order": "none"}, "run_times": {"this_property": ["Our DFT code, r²SCAN single point with Bader charges (5 atoms, 1,568 k-points): 17 s on 4 vCPUs (AMD EPYC)."]}}